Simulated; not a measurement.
{"formula": "Zr3TiMn8", "space_group": "P3m1", "property": "electric field gradients and quadrupole couplings", "method": {"name": "r²SCAN", "program": "dft", "known_error": "In our tests on 74 crystals, none a known magnet or with a U, 83 quadrupole couplings lay typically 10% from the measured ones, but small ones can be far off, and in four salts with nearly degenerate d orbitals Fe's Mössbauer splittings were mostly 1.6 to 3 times too large."}, "notes": ["The gradients are for atoms at rest. Vzz is the tensor's principal value of largest size. A coupling is the size of eQVzz/h, for the isotope's tabulated quadrupole moment Q (Stone, IAEA, INDC(NDS)-0833, 2021). A site's number counts its element's sites in the structure's order.", "The remaining notes are on the crystal's structure and ground state.", "A non-collinear magnetic order, of which none was calculated, may be lower.", "r²SCAN can give a metal moments that are too large, or that the real one lacks, and can choose the wrong order.", "r²SCAN's large moments on Mn made several metals' volumes over 5% too large in our tests."], "caution": "Some of these results are doubtful; see the notes after them.", "values": {"sites": {"Zr1": {"Vzz_1e21_V_per_m2": -1.35, "asymmetry": 0.21, "isotope": "91Zr", "quadrupole_coupling_size_MHz": 5.73, "highest_NQR_line_MHz": 1.7}, "Zr2": {"Vzz_1e21_V_per_m2": -1.96, "asymmetry": 0.53, "isotope": "91Zr", "quadrupole_coupling_size_MHz": 8.33, "highest_NQR_line_MHz": 2.38}, "Zr3": {"Vzz_1e21_V_per_m2": -1.99, "asymmetry": 0.18, "isotope": "91Zr", "quadrupole_coupling_size_MHz": 8.47, "highest_NQR_line_MHz": 2.53}, "Ti": {"Vzz_1e21_V_per_m2": -0.82, "asymmetry": 0.99, "isotope": "49Ti", "quadrupole_coupling_size_MHz": 4.92, "highest_NQR_line_MHz": 0.944}, "Mn1": {"Vzz_1e21_V_per_m2": -2.36, "asymmetry": 0.34, "Vzz_axis": "along c", "isotope": "55Mn", "quadrupole_coupling_size_MHz": 18.8, "highest_NQR_line_MHz": 5.53}, "Mn2": {"Vzz_1e21_V_per_m2": -2.27, "asymmetry": 0.15, "Vzz_axis": "along c", "isotope": "55Mn", "quadrupole_coupling_size_MHz": 18.1, "highest_NQR_line_MHz": 5.42}, "Mn3": {"Vzz_1e21_V_per_m2": 0.62, "asymmetry": 1.0, "isotope": "55Mn", "quadrupole_coupling_size_MHz": 4.96, "highest_NQR_line_MHz": 1.31}, "Mn4": {"Vzz_1e21_V_per_m2": -0.94, "asymmetry": 0.38, "isotope": "55Mn", "quadrupole_coupling_size_MHz": 7.47, "highest_NQR_line_MHz": 2.18}}}, "structure": {"cell": {"a": 5.185, "c": 8.28}, "sites": [["Zr", "1a", 0, 0, 0], ["Zr", "1a", 0, 0, 0.3666], ["Zr", "1b", "1/3", "2/3", 0.512], ["Ti", "1b", "1/3", "2/3", 0.8686], ["Mn", "1c", "2/3", "1/3", 0.4364], ["Mn", "1c", "2/3", "1/3", 0.9353], ["Mn", "3d", 0.4953, 0.5047, 0.1829], ["Mn", "3d", 0.8373, 0.1627, 0.69]], "relaxed_in": "r²SCAN", "starting_structure": "a calculated one from the Materials Project"}, "ground_state": {"method": "r²SCAN", "program": "dft", "energy_above_hull_meV_per_atom": 2, "magnetic_order": "antiferromagnetic"}, "notes_on_the_results": {"notes": ["By Löwdin's projections, Mn1's d orbitals hold 5.59 electrons, and dxy + dx²−y² − (dxz + dyz)/2 − dz² is 0.00, with z along the axis of Vzz; Mn2's d orbitals hold 5.63 electrons, and dxy + dx²−y² − (dxz + dyz)/2 − dz² is 0.00, with z along the axis of Vzz; Mn4's d orbitals hold 5.69 electrons, and dxy + dx²−y² − (dxz + dyz)/2 − dz² is −0.05, with z along the axis of Vzz. These counts move charge from anions to cations, so they compare only between sites with like neighbours, and to about 0.03 electron. A positive imbalance makes Vzz more positive, but uneven p orbitals, which aren't counted, often outweigh it.", "At Zr1, Zr2, Zr3 and Ti, a coarser mesh of k-points may change the gradient by up to a quarter, or by 0.04 × 10²¹ V/m² where it is small.", "The gradients are those of the magnetic state, whose order, uneven filling of the orbitals or slight distortion can give a site a gradient or an asymmetry that the structure's symmetry forbids. Where it makes a site's atoms differ, the largest is given. Vzz runs from ±0.39 to 0.62 at Mn3 and from −0.94 to −0.74 at Mn4. An NQR line leaves out the hyperfine field of that order, which would split it.", "Where the asymmetry is near 1, Vzz's sign and axis say little.", "The remaining notes are on the crystal's structure and ground state.", "In its magnetic order, a distortion strains the crystal by up to 1.3% and shifts atoms by up to 0.10 Å, which is averaged out in the structure that is given."]}, "run_times": {"this_property": ["r²SCAN single point with electric field gradients, 2 runs (24 atoms, spin-polarised): 4.3 min (216 k-points) and 10 min (480 k-points) on 16 vCPUs (AMD EPYC).", "r²SCAN single point (24 atoms, 216 k-points, spin-polarised): 4.6 min on 16 vCPUs (AMD EPYC).", "Together these used 5.0 vCPU-hours."]}}